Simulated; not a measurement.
{"formula": "Rb2Ge4O7", "space_group": "P-3m1", "property": "electric field gradients and quadrupole couplings", "method": {"name": "r²SCAN", "program": "dft", "known_error": "In our tests on 74 crystals, 83 quadrupole couplings of various elements lay typically 10% from the measured ones, and within 25% four times in five, though small ones can be far off."}, "notes": ["The gradients are for atoms at rest. Vzz is the tensor's principal value of largest size. A coupling is the size of eQVzz/h, for the isotope's tabulated quadrupole moment Q (Stone, IAEA, INDC(NDS)-0833, 2021). A site's number counts its element's sites in the structure's order.", "The remaining notes are on the crystal's structure and ground state.", "The gap in r²SCAN is typically 20 to 30% too narrow, by our tests."], "structure": {"cell": {"a": 5.576, "c": 8.304}, "sites": [["Rb", "2d", "1/3", "2/3", 0.4057], ["Ge", "2c", 0, 0, 0.2085], ["Ge", "2d", "1/3", "2/3", 0.8518], ["O", "1a", 0, 0, 0], ["O", "6i", 0.1708, 0.8292, 0.7196]], "relaxed_in": "r²SCAN", "starting_structure": "a guess, made by putting other elements into another crystal's structure, and relaxing or resizing it with learned potentials"}, "values": {"sites": {"Rb": {"Vzz_1e21_V_per_m2": 1.75, "asymmetry": 0.0, "Vzz_axis": "along c", "isotope": "87Rb", "quadrupole_coupling_size_MHz": 5.64, "highest_NQR_line_MHz": 2.82}, "Ge1": {"Vzz_1e21_V_per_m2": 5.03, "asymmetry": 0.0, "isotope": "73Ge", "quadrupole_coupling_size_MHz": 23.8, "highest_NQR_line_MHz": 3.97}, "Ge2": {"Vzz_1e21_V_per_m2": -16.4, "asymmetry": 0.0, "isotope": "73Ge", "quadrupole_coupling_size_MHz": 77.9, "highest_NQR_line_MHz": 13.0}, "O1": {"Vzz_1e21_V_per_m2": 14.6, "asymmetry": 0.0, "isotope": "17O", "quadrupole_coupling_size_MHz": 9.03, "highest_NQR_line_MHz": 2.71}, "O2": {"Vzz_1e21_V_per_m2": 9.92, "asymmetry": 0.55, "isotope": "17O", "quadrupole_coupling_size_MHz": 6.14, "highest_NQR_line_MHz": 1.75}}}, "ground_state": {"method": "r²SCAN", "program": "dft", "energy_above_hull_meV_per_atom": 0, "magnetic_order": "none"}, "run_times": {"this_property": ["r²SCAN single point with electric field gradients (13 atoms, 240 k-points): 16 s on 4 vCPUs (Intel Xeon)."]}}